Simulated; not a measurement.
{"material": "Pm-3n V₃Sn(100) on P6/mmm LaZn₅(11-21)", "family": "joints between two conductors", "design": {"substrate": "LaZn5", "film": "V3Sn", "fit": 1}, "method": "One abrupt interface between two stoichiometric slabs in vacuum, at 0 K, with the film strained to the substrate. Indices are on the axes of each space group's standard setting. Each crystal was relaxed beforehand in r²SCAN+rVV10 in VASP. The learned potential PET-MAD ranked its faces and endings, and with D3 chose the arrangement, and but for magnetic metals and some other magnets set the film's thinning and inner displacements and each slab's far face, which DFT holds as they are. r²SCAN+rVV10 in our DFT code (PAW, 480 eV, dipole correction) relaxed up to 6 Å on each side of the interface, and the same atoms of each slab alone, for up to three pairs of endings. The values are those of the pair with the highest work of separation less the cost of its two cuts, which is the potential's less what the bare slabs gain in DFT.", "check_against_measurements": {"summary": "The works were compared with published values for 30 pairs. The 6 pairs of solid elements, whose values rest on estimated surface energies, were 0.27 J/m² off (root mean square), but the 24 of a metal on a carbide, nitride or boride, mostly measured as liquid drops and then raised by 28% (the median by which the solid metals' calculated surface energies exceed their liquids' measured surface tensions), were 1.3 J/m² too high on average, and their differences hardly beat predicting none (1.15 against 1.26 J/m²). The work functions of 41 faces, nearly all of elements, were 0.31 eV off, and 0.11 eV too low on average. Works between other compounds, and the distance, are unchecked. About a fifth of the library was added after this comparison: most of its magnets, ordered alloys and semimetals, every crystal of over 24 atoms, and those with Pr, Nd or a noble gas.", "properties": {"work of separation": {"bar": "missed, with an error in a change of 1.18 J/m², against a bar of 0.45 and 1.44 for predicting no change", "least_change_taken_as_resolved": "1.45 J/m²"}, "contact potential": {"bar": "missed, with an error in a change of 0.41 eV, against a bar of 0.30 and 0.82 for predicting no change", "least_change_taken_as_resolved": "0.45 eV"}}}, "warnings": ["Nothing tests how far the two crystals would react in time, or whether this interface could be grown. Other faces, endings or oxygen contents can give very different values."], "substrate": {"formula": "LaZn5", "space_group": "P6/mmm", "lattice_lengths_A": [5.41, 5.41, 4.183], "face": "(11-21)", "cells_in_the_ending": 1, "outer_planes_before_relaxing": "LaZn₄, Zn at 1.1 Å, LaZn₄ at 2.3 Å", "on_the_relaxed_bare_face": "each element's outermost atom lies at a depth of 0.0 Å for Zn and 0.1 Å for La", "bare_work_function_eV": 3.73}, "film": {"formula": "V3Sn", "space_group": "Pm-3n", "lattice_lengths_A": [4.928, 4.928, 4.928], "face": "(100)", "cells_in_the_ending": 1, "outer_planes_before_relaxing": "V₂Sn, V at 1.2 Å, V₂Sn at 2.5 Å", "on_the_relaxed_bare_face": "each element's outermost atom lies at a depth of 0.0 Å for Sn and 0.4 Å for V", "note": "The lattice lengths are the unstrained crystal's, and the bare levels the strained film's.", "bare_work_function_eV": 4.53}, "fit": "2 cells of V₃Sn(100) on 1 of LaZn₅(11-21), with [01-1] along [1-213], in 46.7 Å² and 76 atoms; the film is strained by +1.1% and −4.9% in the plane and +2.1% along its normal", "values": {"work_of_separation_J_per_m2": 2.89, "shortest_distance_across_A": 2.63, "contact_potential_eV": 0.8}, "standard_errors": {"work_of_separation_J_per_m2": 0.06, "contact_potential_eV": 0.44, "shortest_distance_across_A": 0.1}, "definitions": {"work_of_separation_J_per_m2": "The energy to part the interface into two relaxed slabs, with the film still strained.", "shortest_distance_across_A": "The shortest distance between an atom of the substrate and one of the film.", "contact_potential_eV": "The film's work function less the substrate's, on the bare faces that join.", "standard_errors": "Rough allowances for tied endings, a field in a slab, charge in r²SCAN's bands or a semimetal's gap on the k-mesh. They aren't statistical, and leave out the method's own error."}, "search": ["the learned potential PET-MAD, with D3's dispersion, relaxed 32 placings of 4 pairs of endings, and has a work of separation of 3.26 J/m² for this one", "LaZn₅ ends, before relaxing and in one cell of its face, in LaZn₄, Zn at 1.1 Å, LaZn₄ at 2.3 Å", "V₃Sn ends, before relaxing and in one cell of its face, in V₂Sn, V at 1.2 Å, V₂Sn at 2.5 Å"], "other_endings": ["in the same DFT with V₃Sn ending in V, V₂Sn at 1.2 Å, V at 2.5 Å, which ranks 0.03 J/m² behind: contact potential −0.07 eV and work of separation 2.76 J/m², with a bare work function of 3.66 eV for V₃Sn and V–Zn nearest across (its joined cell's furthest atom, of V, moved 1.44 Å; less sure, for a rearranged joined cell)", "in the same DFT with LaZn₅ ending in Zn, LaZn₄ at 1.1 Å, Zn at 2.3 Å, which ranks 0.04 J/m² behind: contact potential +0.63 eV and work of separation 2.85 J/m², with a bare work function of 3.90 eV for LaZn₅ and V–Zn nearest across (its joined cell's furthest atom, of Zn, moved 1.65 Å; less sure, for a rearranged joined cell)", "another pair of endings ties with the first, in this ranking or in the potential's alone, so its values could have come first"], "bonding": "shortest distance across 2.63 Å (V–Zn, the film's atom first); contacts within 1.17 times their covalent radii and 0.7 Å of both atoms' shortest: V–Zn 17.1 per nm² at 2.63–2.72 Å, Sn–La 4.3 per nm² at 3.26–3.29 Å, V–La 2.1 per nm² at 3.35 Å", "structure": {"cell_A": [[6.838, 0.0, 0.0], [-0.419, 6.826, 0.0], [0.0, 0.0, 38.4]], "symbols": "Zn La Zn Zn Zn Zn Zn La Zn Zn Zn Zn Zn La Zn Zn Zn Zn Zn La Zn Zn Zn Zn Zn La Zn Zn Zn Zn Zn La Zn Zn Zn Zn V V V Sn V V V Sn V V V Sn V V V Sn V V V Sn V V V Sn V V V Sn V V V Sn V V V Sn V V V Sn", "substrate_atoms": 36, "positions_from_the_learned_potential_A": [[2.89, 3.7, 6.61], [5.14, 1.59, 7.29], [2.55, 6.16, 7.27], [0.42, 3.9, 7.27], [4.94, 4.93, 7.34], [1.79, 1.58, 7.34], [0.22, 6.22, 8.4], [2.54, 4.04, 9.65], [0.42, 1.73, 9.58], [4.72, 6.3, 9.58], [2.81, 0.61, 9.59], [5.97, 3.98, 9.59], [4.92, 1.81, 10.71], [-0.0, 6.43, 11.84], [4.7, 4.16, 11.84], [2.56, 1.88, 11.84], [0.21, 3.02, 11.84], [3.42, 6.43, 11.84], [2.35, 4.22, 12.97], [4.69, 2.03, 14.03], [2.14, 6.57, 14.1], [-0.01, 4.29, 14.1], [4.48, 5.43, 14.09], [1.27, 2.03, 14.09], [-0.24, 6.66, 15.18], [2.12, 4.45, 16.37], [-0.06, 2.21, 16.29], [4.22, 6.75, 16.29], [2.28, 1.04, 16.37], [5.52, 4.49, 16.37], [4.34, 2.35, 17.25], [6.83, 0.01, 18.53], [4.13, 4.38, 18.86], [2.3, 2.44, 18.86], [6.62, 3.42, 18.55], [3.4, 0.01, 18.55], [3.2, 3.4, 31.79], [0.81, 2.43, 30.65], [2.39, 0.95, 30.64], [1.38, 5.11, 30.86], [3.2, 3.4, 29.58], [0.6, 4.26, 28.23], [5.81, 2.54, 28.24], [1.6, 1.69, 28.16], [3.2, 3.4, 26.89], [0.74, 2.51, 25.72], [2.46, 0.89, 25.72], [1.39, 5.11, 25.72], [3.2, 3.4, 24.53], [0.58, 4.26, 23.16], [5.83, 2.56, 23.18], [1.6, 1.71, 23.29], [3.2, 3.4, 21.79], [0.7, 2.5, 20.92], [2.45, 0.84, 20.94], [1.43, 5.08, 20.52], [6.41, 6.82, 31.79], [4.02, 5.85, 30.65], [5.6, 4.36, 30.64], [5.01, 1.69, 30.86], [6.41, 6.82, 29.58], [4.22, 0.85, 28.23], [2.18, 5.95, 28.24], [4.81, 5.11, 28.16], [6.41, 6.82, 26.89], [3.95, 5.92, 25.72], [5.67, 4.3, 25.72], [5.02, 1.7, 25.72], [6.41, 6.82, 24.53], [4.21, 0.84, 23.17], [2.19, 5.98, 23.16], [4.8, 5.1, 23.29], [6.42, 6.82, 21.85], [3.95, 5.96, 20.92], [5.73, 4.31, 20.94], [4.98, 1.74, 20.54]], "relaxed_positions_A": [[2.89, 3.7, 6.61], [5.14, 1.59, 7.29], [2.55, 6.16, 7.27], [0.42, 3.9, 7.27], [4.94, 4.93, 7.34], [1.79, 1.58, 7.34], [0.22, 6.22, 8.4], [2.54, 4.04, 9.65], [0.42, 1.73, 9.58], [4.72, 6.3, 9.58], [2.81, 0.61, 9.59], [5.97, 3.98, 9.59], [4.92, 1.81, 10.71], [0.0, 6.43, 11.84], [4.7, 4.16, 11.84], [2.56, 1.88, 11.84], [0.21, 3.02, 11.84], [3.42, 6.43, 11.84], [2.35, 4.22, 12.97], [4.69, 2.02, 14.04], [2.14, 6.56, 14.12], [-0.0, 4.29, 14.12], [4.48, 5.42, 14.11], [1.29, 2.02, 14.11], [-0.23, 6.64, 15.24], [2.14, 4.42, 16.35], [-0.03, 2.19, 16.34], [4.23, 6.72, 16.33], [2.3, 1.0, 16.4], [5.56, 4.47, 16.4], [4.34, 2.34, 17.26], [6.81, 0.02, 18.59], [4.17, 4.41, 18.85], [2.27, 2.39, 18.85], [6.64, 3.44, 18.6], [3.39, -0.01, 18.6], [3.19, 3.42, 31.88], [0.8, 2.45, 30.74], [2.38, 0.96, 30.74], [1.37, 5.12, 30.96], [3.19, 3.42, 29.68], [0.59, 4.28, 28.33], [5.8, 2.56, 28.33], [1.59, 1.71, 28.26], [3.19, 3.42, 26.98], [0.73, 2.52, 25.81], [2.45, 0.9, 25.81], [1.38, 5.13, 25.81], [3.19, 3.42, 24.63], [0.56, 4.27, 23.28], [5.81, 2.57, 23.28], [1.59, 1.72, 23.37], [3.2, 3.42, 21.85], [0.71, 2.51, 20.97], [2.44, 0.86, 20.99], [1.4, 5.11, 20.69], [6.4, 6.83, 31.88], [4.01, 5.86, 30.74], [5.59, 4.38, 30.74], [5.0, 1.71, 30.96], [6.4, 6.83, 29.68], [4.22, 0.87, 28.33], [2.17, 5.97, 28.33], [4.8, 5.12, 28.26], [6.4, 6.83, 26.98], [3.94, 5.94, 25.81], [5.66, 4.31, 25.81], [5.01, 1.71, 25.81], [6.4, 6.83, 24.63], [4.2, 0.85, 23.28], [2.18, 5.99, 23.28], [4.79, 5.12, 23.37], [6.4, 6.84, 21.94], [3.95, 5.95, 20.97], [5.7, 4.33, 20.99], [4.98, 1.73, 20.67]], "largest_force_eV_per_A": 0.021}, "run_times": ["structure search with the learned potential PET-MAD and D3 (76 atoms): 251 s on 16 vCPUs (AMD EPYC).", "r²SCAN+rVV10 relaxation of a slab in our DFT code, 7 runs (36 to 76 atoms): 63 to 435 s each on 16 vCPUs (AMD EPYC, Intel Xeon).", "r²SCAN+rVV10 single point of a slab in our DFT code, 7 runs (36 to 76 atoms): 37 to 256 s each on 16 vCPUs (AMD EPYC)."]}